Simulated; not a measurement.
{"material": "amorphous La₀.₇Al₀.₃O₁.₅ on InSb", "family": "amorphous insulators on silicon, germanium and other cubic channels", "design": {"channel": "InSb", "host": "La", "guest": "Al", "share": 0.3, "nitrogen": 0}, "what": "one cell of amorphous La₀.₇Al₀.₃O₁.₅", "formula": "Al12La28O60", "method": "Quenched from the melt with the learned potential PET-MAD, which also gave the vibrations, and relaxed with its cell in r²SCAN (our DFT code). The gap with vibrations is from one snapshot, so its difference from the gap at rest is noisy. A gap is at Γ. It passes over one filled level for every 20 anions, and up to as many empty ones that are spread over fewer than ten atoms. The optical permittivity is from r²SCAN in VASP.", "check_against_measurements": {"summary": "This method failed its check, against internal photoemission from one group on 12 channels and photoemission from seven groups on silicon. Between channels, a change in the insulator's conduction edge over the channel's valence edge was 0.68 eV off (root mean square), where 0.5 was allowed and predicting no change gives 0.70. A change of insulator was 0.69 eV off for electrons, against 0.64, and 0.87 for holes, against 0.92. Without silica, both were about twice as far off as predicting no change. Against internal photoemission, the conduction edges of insulators other than silica lay 0.5 eV too low on silicon, on average, and 0.5 eV too high on germanium. Barriers for holes were 0.7 eV too high on average, and Al₂O₃'s and HfO₂'s on silicon 0.9 to 2.3 eV too high. Nine of the alloy channels weren't compared, SiGe among them. The channel's gap, which the barrier for electrons subtracts, is unchecked, as are the density, the permittivity and the bonds.", "properties": {}}, "caveats": ["By our own rule, a cell is partly crystallised if its cations' strongest Bragg peak is over half a perfect crystal's. Glassy ones have 0.15 to 0.4 of it, and some lie between.", "The hybrid's gaps of these glasses can miss those of real films by about 2 eV either way. Silica's is 9.9 eV against a measured 8.9 (Afanas'ev and Stesmans, 2000)."], "quench_ps": 14.1, "partly_crystallised": false, "density_g_cm3": 5.306, "optical_permittivity_zz": 3.713, "gap_ev": {"r2scan": 4.095, "hse06": 5.117, "dielectric_dependent_pbe0": 6.029, "dielectric_dependent_pbe0_with_vibrations": 5.659}, "cations": {"Al": {"anions_around": 4.0, "median_bond_angstrom": 1.767}, "La": {"anions_around": 6.607, "median_bond_angstrom": 2.485}}, "largest_force_left_ev_angstrom": 0.043, "structure_from_learned_potential": {"lattice_angstrom": [[11.704, 0.0, 0.0], [0.0, 11.704, 0.0], [0.0, 0.0, 11.704]], "sites_fractional": [["Al", 0.2385, 0.7822, 0.6272], ["O", 0.0108, 0.3717, 0.165], ["O", 0.1326, 0.9361, 0.3426], ["La", 0.8189, 0.216, 0.4564], ["Al", 0.1253, 0.2479, 0.4664], ["La", 0.7053, 0.0602, 0.1349], ["La", 0.5943, 0.8716, 0.7632], ["La", 0.316, 0.0053, 0.3989], ["O", 0.9645, 0.6367, 0.4669], ["O", 0.658, 0.2166, 0.9987], ["O", 0.1161, 0.3637, 0.7584], ["La", 0.5993, 0.5133, 0.34], ["O", 0.7552, 0.9055, 0.2625], ["La", 0.8114, 0.6985, 0.1839], ["O", 0.2337, 0.4896, 0.08], ["La", 0.7824, 0.7116, 0.5144], ["La", 0.121, 0.7715, 0.8459], ["O", 0.1644, 0.2745, 0.9695], ["Al", 0.1412, 0.2203, 0.7109], ["La", 0.958, 0.9871, 0.6526], ["O", 0.6762, 0.6925, 0.336], ["O", 0.3779, 0.6286, 0.1776], ["La", 0.9928, 0.4702, 0.3517], ["O", 0.8551, 0.1927, 0.1994], ["La", 0.0202, 0.1237, 0.96], ["Al", 0.4038, 0.0074, 0.1299], ["O", 0.6695, 0.1365, 0.3357], ["O", 0.4964, 0.0457, 0.7621], ["La", 0.6541, 0.9838, 0.4593], ["Al", 0.5677, 0.5846, 0.9642], ["Al", 0.9969, 0.232, 0.2162], ["O", 0.68, 0.5393, 0.5224], ["La", 0.9429, 0.9785, 0.28], ["O", 0.0648, 0.181, 0.5854], ["Al", 0.5558, 0.3242, 0.0371], ["Al", 0.8481, 0.932, 0.9099], ["O", 0.0979, 0.8433, 0.6141], ["La", 0.2647, 0.2484, 0.1317], ["O", 0.5938, 0.3521, 0.184], ["O", 0.617, 0.649, 0.8338], ["La", 0.5199, 0.7823, 0.2089], ["O", 0.3117, 0.8144, 0.5012], ["O", 0.538, 0.7503, 0.6095], ["O", 0.3902, 0.1144, 0.233], ["O", 0.6201, 0.4426, 0.9681], ["La", 0.1628, 0.88, 0.127], ["La", 0.496, 0.2427, 0.3339], ["O", 0.0853, 0.1243, 0.1625], ["O", 0.5388, 0.9557, 0.1027], ["O", 0.9334, 0.8357, 0.8293], ["O", 0.8795, 0.0249, 0.463], ["O", 0.8803, 0.3944, 0.5362], ["La", 0.0439, 0.4455, 0.9715], ["O", 0.397, 0.4233, 0.6848], ["O", 0.3101, 0.0551, 0.0278], ["La", 0.1163, 0.7471, 0.4063], ["Al", 0.2811, 0.5206, 0.2257], ["O", 0.4148, 0.2965, 0.0013], ["O", 0.1779, 0.5704, 0.3223], ["O", 0.6802, 0.3916, 0.707], ["O", 0.8059, 0.5022, 0.2693], ["O", 0.8732, 0.5635, 0.0319], ["O", 0.0137, 0.2484, 0.3638], ["O", 0.8835, 0.9803, 0.0493], ["O", 0.2947, 0.8384, 0.7535], ["O", 0.5079, 0.3676, 0.4804], ["La", 0.31, 0.3809, 0.8534], ["O", 0.8364, 0.5833, 0.6775], ["Al", 0.4531, 0.7576, 0.4861], ["Al", 0.3164, 0.6145, 0.0386], ["O", 0.7515, 0.8748, 0.6236], ["La", 0.0397, 0.5174, 0.6482], ["O", 0.6256, 0.6577, 0.0842], ["La", 0.5398, 0.5528, 0.6751], ["O", 0.9916, 0.7818, 0.2372], ["O", 0.2946, 0.2085, 0.7297], ["O", 0.1231, 0.9383, 0.9512], ["La", 0.3007, 0.0292, 0.833], ["O", 0.2595, 0.2008, 0.4265], ["O", 0.3453, 0.3994, 0.2833], ["La", 0.3183, 0.4603, 0.4901], ["O", 0.0264, 0.5928, 0.8356], ["O", 0.7222, 0.8547, 0.9101], ["O", 0.1289, 0.3982, 0.4966], ["O", 0.8956, 0.3066, 0.9323], ["La", 0.7493, 0.2344, 0.8186], ["O", 0.8563, 0.0604, 0.8271], ["O", 0.2084, 0.6329, 0.615], ["Al", 0.7722, 0.461, 0.6127], ["O", 0.4453, 0.614, 0.4409], ["O", 0.2186, 0.7228, 0.0137], ["La", 0.8213, 0.6629, 0.8627], ["O", 0.4831, 0.0967, 0.4876], ["O", 0.3415, 0.8922, 0.2074], ["O", 0.7051, 0.1611, 0.6078], ["La", 0.4991, 0.2125, 0.64], ["O", 0.4167, 0.5748, 0.9368], ["O", 0.1015, 0.0941, 0.7832], ["La", 0.7906, 0.3845, 0.1044], ["O", 0.5033, 0.8655, 0.3936]]}, "structure_after_r2scan": {"lattice_angstrom": [[11.674, 0.223, -0.316], [0.223, 11.717, -0.432], [-0.316, -0.432, 11.863]], "sites_fractional": [["Al", 0.2464, 0.7865, 0.6342], ["O", 0.0278, 0.364, 0.1693], ["O", 0.1423, 0.9303, 0.3274], ["La", 0.8585, 0.206, 0.4823], ["Al", 0.1331, 0.2486, 0.476], ["La", 0.715, 0.061, 0.1241], ["La", 0.5836, 0.8852, 0.7505], ["La", 0.3283, 0.9984, 0.394], ["O", 0.9665, 0.6374, 0.4745], ["O", 0.6541, 0.2034, 0.9978], ["O", 0.1006, 0.3763, 0.7643], ["La", 0.588, 0.5231, 0.3219], ["O", 0.7398, 0.8983, 0.2523], ["La", 0.8078, 0.6903, 0.1854], ["O", 0.2279, 0.5033, 0.0795], ["La", 0.7774, 0.705, 0.5151], ["La", 0.1225, 0.7731, 0.841], ["O", 0.1578, 0.2732, 0.9623], ["Al", 0.1161, 0.229, 0.7189], ["La", 0.9306, 0.9808, 0.6676], ["O", 0.672, 0.6949, 0.3366], ["O", 0.3764, 0.6371, 0.1871], ["La", 0.9935, 0.4705, 0.3517], ["O", 0.87, 0.1932, 0.166], ["La", 0.0058, 0.1308, 0.9624], ["Al", 0.4104, 0.0248, 0.1353], ["O", 0.7062, 0.1411, 0.3411], ["O", 0.4796, 0.0555, 0.7426], ["La", 0.6714, 0.9778, 0.4409], ["Al", 0.5625, 0.5688, 0.9628], ["Al", 0.0085, 0.2264, 0.2137], ["O", 0.6785, 0.5291, 0.5068], ["La", 0.9411, 0.9663, 0.2783], ["O", 0.0544, 0.199, 0.5817], ["Al", 0.5521, 0.3134, 0.0363], ["Al", 0.8441, 0.9209, 0.9161], ["O", 0.1003, 0.8413, 0.6241], ["La", 0.2624, 0.2623, 0.128], ["O", 0.5952, 0.3491, 0.1819], ["O", 0.615, 0.6178, 0.8379], ["La", 0.5283, 0.7951, 0.205], ["O", 0.3121, 0.8207, 0.5108], ["O", 0.5349, 0.7389, 0.615], ["O", 0.3909, 0.136, 0.2392], ["O", 0.6113, 0.4233, 0.9652], ["La", 0.1732, 0.9131, 0.1156], ["La", 0.5244, 0.244, 0.3398], ["O", 0.1024, 0.1217, 0.1548], ["O", 0.5443, 0.9692, 0.1094], ["O", 0.9259, 0.8282, 0.8251], ["O", 0.8913, 0.9911, 0.4617], ["O", 0.893, 0.4019, 0.5247], ["La", 0.0375, 0.4482, 0.9667], ["O", 0.4005, 0.4099, 0.701], ["O", 0.3106, 0.0559, 0.0304], ["La", 0.1089, 0.757, 0.4159], ["Al", 0.2795, 0.5334, 0.2274], ["O", 0.4083, 0.2929, 0.0004], ["O", 0.1776, 0.5762, 0.3283], ["O", 0.6996, 0.3889, 0.6878], ["O", 0.8093, 0.503, 0.2622], ["O", 0.8674, 0.5591, 0.0269], ["O", 0.0282, 0.2343, 0.3607], ["O", 0.8928, 0.9542, 0.0585], ["O", 0.3029, 0.8468, 0.763], ["O", 0.4898, 0.3668, 0.4895], ["La", 0.306, 0.3886, 0.8599], ["O", 0.8349, 0.5869, 0.6719], ["Al", 0.4521, 0.7562, 0.4884], ["Al", 0.3131, 0.6227, 0.0465], ["O", 0.7365, 0.8812, 0.616], ["La", 0.044, 0.5269, 0.648], ["O", 0.6153, 0.6454, 0.0886], ["La", 0.5427, 0.5339, 0.6665], ["O", 0.9717, 0.7729, 0.2633], ["O", 0.2691, 0.2104, 0.7359], ["O", 0.1222, 0.9503, 0.9338], ["La", 0.2851, 0.039, 0.8366], ["O", 0.2724, 0.1898, 0.4731], ["O", 0.3452, 0.4083, 0.2784], ["La", 0.3146, 0.4753, 0.4808], ["O", 0.0271, 0.5975, 0.8413], ["O", 0.7148, 0.8501, 0.9052], ["O", 0.1358, 0.4001, 0.496], ["O", 0.8878, 0.3071, 0.9273], ["La", 0.7371, 0.2339, 0.8109], ["O", 0.8377, 0.053, 0.8538], ["O", 0.2224, 0.6353, 0.6204], ["Al", 0.7791, 0.4615, 0.5986], ["O", 0.4409, 0.6146, 0.4323], ["O", 0.2223, 0.7377, 0.0145], ["La", 0.8156, 0.6585, 0.861], ["O", 0.5062, 0.0977, 0.4693], ["O", 0.3541, 0.9121, 0.2053], ["O", 0.7941, 0.1421, 0.6379], ["La", 0.4298, 0.211, 0.621], ["O", 0.409, 0.5692, 0.9462], ["O", 0.0711, 0.1075, 0.7794], ["La", 0.7907, 0.3786, 0.0982], ["O", 0.5001, 0.859, 0.4012]]}, "run_times": ["r²SCAN and HSE06 on the channel's crystal in our DFT code (8 atoms): 59 s on 16 vCPUs (AMD EPYC).", "melt, quench and vibrations of the glass with PET-MAD, 6 runs (100 atoms): 1,392 to 1,941 s each on 4 vCPUs (AMD EPYC).", "r²SCAN relaxation of the glass in our DFT code, 6 runs (100 atoms): 110 to 1,092 s each on 16 vCPUs (AMD EPYC, Intel Xeon).", "levels of the glass in our DFT code, once with HSE06 and twice with dielectric-dependent PBE0, 6 runs (100 atoms): 223 to 820 s each on 16 vCPUs (AMD EPYC, Intel Xeon).", "melt and quench of the insulator on the channel with PET-MAD, 10 runs (275 atoms): 590 to 1,672 s each on 16 vCPUs (AMD EPYC, Intel Xeon).", "r²SCAN relaxation of the stack in our DFT code, 10 runs (275 atoms): 426 to 1,100 s each on 16 vCPUs (AMD EPYC)."]}